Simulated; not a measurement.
{"formula": "Tl3AsSe3", "space_group": "R3m", "property": "relaxed structure and ground state", "method": {"name": "r²SCANh", "program": "dft", "in_general": "The crystal is relaxed with density functional theory in a plane-wave PAW code, using r²SCANh, a hybrid of r²SCAN with a tenth of exact exchange, with spin. DFT starts from a learned potential's guess (PET-MAD or PET-OMat) where that lies near the starting structure, and from the starting structure too where the guess goes far. A few collinear magnetic orders are tried wherever a moment survives, and the relaxation keeps the starting symmetry unless such an order lowers it. All this is at 0 K, for perfectly ordered crystals, without zero-point energy, spin–orbit coupling, a Hubbard U or long-range dispersion forces. Here r²SCAN relaxes each crystal first and searches its magnetic orders. r²SCANh then relaxes it again on a coarser k-mesh, and its energy is corrected to the usual mesh by the change that r²SCAN shows between the two. That leaves an error of about 2 meV per atom in an insulator, and up to 20 in a metal. Where both functionals give a crystal no moments and a gap of over 0.15 eV, and r²SCAN shows that the coarser mesh displaces its structure, that is corrected in the same way.", "caveats": ["Spin–orbit coupling, which is left out, may narrow this gap. In our tests on 202 insulators with thallium, pooled over methods from PBE and r²SCAN to hybrids and G₀W₀, it took 0.15 eV off the gap in the median, and up to 1.0."]}, "structure": {"cell": {"a": 10.059, "c": 7.227}, "sites": [["Tl", "9b", 0.1315, 0.8685, 0], ["As", "3a", 0, 0, 0.5811], ["Se", "9b", 0.1238, 0.8762, 0.438]], "relaxed_in": "r²SCANh", "starting_structure": "a calculated one from the Materials Project", "before_relaxation": {"space_group": "R3m", "cell": {"a": 10.11, "c": 7.133}, "sites": [["Tl", "9b", 0.1321, 0.8679, 0], ["As", "3a", 0, 0, 0.5914], ["Se", "9b", 0.1235, 0.8765, 0.4455]]}}, "values": {"volume_Å3_per_atom": 30.16, "density_g_per_cm3": 7.28, "formation_energy_eV_per_atom": -0.397, "band_gap_eV": 1.46, "least_direct_gap_eV": 1.46, "magnetic_order": "none"}, "notes_on_the_results": {"notes": ["Relaxed Tl₃AsSe₃: space group R3m, 7 atoms in the primitive cell, 30.16 Å³ per atom, 7.28 g/cm³", "Neighbours: Tl has 5 Se (2 at 3.16, 1 at 3.17 and 2 at 3.60 Å) [1 more Se at 4.06 Å]. As has 3 Se at 2.39 Å [AsSe₃ trigonal pyramid]. Se has 1 As at 2.39 Å and 5 Tl (2 at 3.16, 1 at 3.17 and 2 at 3.60 Å). The shortest Tl–As distance is 3.80 Å and Tl–Tl 3.92 Å.", "Formation energy: −0.397 eV per atom, from hcp Tl (space group P6_3/mmc), grey As (space group R-3m) and trigonal Se (space group P3_121).", "Magnetism: no moments.", "r²SCAN had relaxed the crystal to 30.14 Å³ per atom.", "Band gap (r²SCANh): 1.46 eV, direct, at the zone-boundary point k = (0, 1, 0.5). Spin–orbit coupling, which is left out, may narrow this gap. In our tests on 202 insulators with thallium, pooled over methods from PBE and r²SCAN to hybrids and G₀W₀, it took 0.15 eV off the gap in the median, and up to 1.0. On this structure r²SCAN's gap is 1.05 eV, and direct. Here k is in the reciprocal axes of the conventional cell."]}, "run_times": {"this_calculation": ["r²SCAN single point, 5 runs (7 atoms): from 4 s (3×3×3 k-mesh) to 30 s (54 k-points, spin-polarised) on 4 vCPUs (Intel Xeon), summing to 73 s.", "r²SCAN relaxation, 4 runs (7 atoms): from 35 s (54 k-points, 8 steps) to 2.3 min (6×6×6 k-mesh, 9 steps) on 4 vCPUs, summing to 4.5 min.", "r²SCANh relaxation (7 atoms, 3×3×3 k-mesh, 8 steps): 1.8 min on 16 vCPUs (AMD EPYC).", "r²SCANh single point (7 atoms, 3×3×3 k-mesh): 37 s on 16 vCPUs (Intel Xeon).", "r²SCAN single point with band energies, 2 runs (7 atoms, 54 k-points): 11 s (bands at 14 k-points) and 17 s (bands at 38 k-points) on 4 vCPUs (Intel Xeon).", "r²SCANh single point with band energies (7 atoms, 80 k-points, bands at 3 k-points): 6.7 min on 16 vCPUs (AMD EPYC).", "Together these used 2.9 vCPU-hours."]}}